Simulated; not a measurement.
{"formula": "WMo2Te6", "space_group": "P3m1", "property": "electronic permittivity and Born charges", "method": {"name": "HSE06 perturbation theory, with the ions held, on the structure from r²SCAN+rVV10", "program": "dft", "known_error": "In our tests of HSE06 on 19 crystals without moments, the electronic permittivity was typically 2% from the measured one, and at worst 35% too low."}, "notes": ["The indices and the reflectance, at normal incidence, hold well below the gap and above the vibrations, and the polarisability is by Clausius and Mossotti's relation. A single permittivity is a mean over directions, and the single index and the reflectance follow from the mean electronic permittivity. The principal indices are listed lowest first, and the birefringence is their spread.", "Tensors have x along a and y in the plane of a and b, and a Born tensor is that of the atom at its site's listed position, with a row for each direction of the field. An element's sites are numbered in the structure's order.", "The structure's stability wasn't tested in HSE06.", "The values leave out spin–orbit coupling.", "The remaining notes are on the crystal's structure and ground state.", "Without spin–orbit coupling, a narrow gap in r²SCAN+rVV10 of a compound of Sb, Te, Hg or Tl can be too wide as well as too narrow.", "With spin–orbit coupling a gap in r²SCAN+rVV10 is usually too narrow, so it needn't be nearer the real one than the gap without."], "caution": "Some of these results are doubtful; see the notes after them.", "values": {"electronic_permittivity": 13.6, "refractive_index": 3.68, "principal_refractive_indices": [2.574, 4.129, 4.129], "birefringence": 1.555, "reflectance_below_the_gap": 0.328, "electronic_polarisability_Å3_per_formula_unit": 46.1, "electronic_permittivity_tensor": [[17.0, 0, 0], [0, 17.0, 0], [0, 0, 6.63]], "born_charges_e": [{"site": "W", "mean": -2.09, "tensor": [[-2.64, 0, 0], [0, -2.64, 0], [0, 0, -0.99]]}, {"site": "Mo1", "mean": -2.55, "tensor": [[-3.28, 0, 0], [0, -3.28, 0], [0, 0, -1.08]]}, {"site": "Mo2", "mean": -2.56, "tensor": [[-3.3, 0, 0], [0, -3.3, 0], [0, 0, -1.09]]}, {"site": "Te1", "mean": 1.28, "tensor": [[1.65, 0, 0], [0, 1.65, 0], [0, 0, 0.54]]}, {"site": "Te2", "mean": 1.29, "tensor": [[1.65, 0, 0], [0, 1.65, 0], [0, 0, 0.56]]}, {"site": "Te3", "mean": 1.04, "tensor": [[1.32, 0, 0], [0, 1.32, 0], [0, 0, 0.49]]}, {"site": "Te4", "mean": 1.27, "tensor": [[1.64, 0, 0], [0, 1.64, 0], [0, 0, 0.55]]}, {"site": "Te5", "mean": 1.28, "tensor": [[1.65, 0, 0], [0, 1.65, 0], [0, 0, 0.54]]}, {"site": "Te6", "mean": 1.04, "tensor": [[1.33, 0, 0], [0, 1.33, 0], [0, 0, 0.47]]}]}, "structure": {"cell": {"a": 3.54, "c": 22.029}, "sites": [["W", "1a", 0, 0, 0], ["Mo", "1a", 0, 0, 0.3557], ["Mo", "1b", "1/3", "2/3", 0.6777], ["Te", "1a", 0, 0, 0.5962], ["Te", "1a", 0, 0, 0.7592], ["Te", "1b", "1/3", "2/3", 0.0816], ["Te", "1b", "1/3", "2/3", 0.2743], ["Te", "1b", "1/3", "2/3", 0.4372], ["Te", "1b", "1/3", "2/3", 0.9183]], "relaxed_in": "r²SCAN+rVV10", "starting_structure": "a calculated one from the Alexandria database"}, "ground_state": {"method": "r²SCAN+rVV10", "program": "dft", "energy_above_hull_meV_per_atom": 22, "magnetic_order": "none"}, "notes_on_the_results": {"notes": ["Those differ slightly, which adds to the error of any difference between the runs, and can by itself fail a check.", "The field's k-mesh was a little too coarse. So HSE06's response is corrected by two thirds of the change that r²SCAN shows from that mesh to a converged one, since HSE06's electronic permittivity changed by about that share in our tests. Uncorrected, the mean electronic permittivity is 13.24.", "Where the gap without exact exchange is narrow or closed, as it is here, HSE06's electronic permittivity can be far off.", "The remaining notes are on the crystal's structure and ground state.", "In a separate calculation of its elastic constants at 0 K, a strain lowered the structure's energy, so it came out mechanically unstable. These values are for it undistorted."]}, "run_times": {"this_property": ["HSE06 single point (9 atoms, 36 k-points): 13 s on 16 vCPUs (AMD EPYC).", "HSE06 DFPT permittivity and Born charges with their ground state (9 atoms, 36 k-points): 5.0 min on 32 vCPUs (Intel Xeon).", "r²SCAN DFPT permittivity and Born charges with their ground state (9 atoms, 36 k-points): 2.7 min on 4 vCPUs (Intel Xeon).", "r²SCAN DFPT permittivity and Born charges with their ground state (9 atoms, 144 k-points, further k-points of its own for the field's response): 34 s on 16 vCPUs (AMD EPYC).", "Together these used 3.1 vCPU-hours."]}}